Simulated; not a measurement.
{"formula": "BaZnSi", "space_group": "P6_3/mmc", "property": "phonon spectrum", "method": {"name": "harmonic phonons by finite displacements in r²SCAN", "program": "The DFT code for the forces and phonopy 4.13 for the interpolation, with our own scripts for the force constants and sums", "known_error": "In our tests on crystals that r²SCAN makes metals without moments, the entropy at 298 K was typically 2% from the measured one and at worst 13% too low (13 crystals), the highest optical frequency at Γ, without any longitudinal shift, typically 4% and at worst 14% (14), and the zone's boundary wasn't tested."}, "notes": ["The force constants are from frozen waves at 8 distinct wavevectors, on a superlattice that is at least 17 Å across.", "The electrons are smeared by 0.15 eV, which weakens any anomaly that comes from the Fermi surface.", "The sums over the modes are given whether or not the crystal survives to each temperature, and leave out anharmonicity, thermal expansion and the electrons' part.", "The k-points can move a metal's low modes far: in our tests a denser mesh raised one by half in one metal, and made a large imaginary one real in another.", "An instability that the Fermi surface causes between the calculated wavevectors could be missed, as could a weak one to a uniform strain.", "The Debye temperature is that of a Debye spectrum with the same mean frequency, and can lie far from the usual one, which rests on the sound waves.", "The dispersion's lines are in the reciprocal axes of the conventional cell, and run from Γ up to the wave that doubles the primitive cell. A point with * is interpolated, which is least sure for the lowest branches, and can make a real mode imaginary."], "values": {"has_imaginary_modes": false, "highest_frequency_cm-1": 293, "optical_frequencies_at_gamma_cm-1": [67, 67, 80, 80, 97, 97, 98, 107, 116, 160, 200, 250, 250, 258, 258], "frequencies_at_zone_boundary_cm-1": {"A": [41, 41, 41, 41, 62, 62, 92, 92, 92, 92, 121, 121, 186, 186, 254, 254, 254, 254], "M": [62, 70, 70, 71, 75, 100, 106, 108, 121, 133, 148, 155, 159, 166, 271, 272, 278, 281], "L": [67, 67, 72, 72, 86, 86, 107, 107, 129, 129, 150, 150, 163, 163, 271, 271, 279, 279]}, "dispersion_cm-1": {"(ζ, 0, 0)": {"ζ = 0": [0, 0, 0, 67, 67, 80, 80, 97, 97, 98, 107, 116, 160, 200, 250, 250, 258, 258], "ζ = 1/8*": [29, 29, 48, 68, 69, 82, 86, 100, 106, 109, 111, 116, 162, 198, 255, 261, 262, 264], "ζ = 1/4": [48, 54, 70, 72, 76, 84, 98, 106, 114, 120, 128, 135, 161, 187, 265, 268, 274, 280], "ζ = 3/8*": [58, 69, 71, 72, 73, 97, 105, 109, 116, 129, 150, 154, 157, 167, 270, 271, 278, 285], "ζ = 1/2": [62, 70, 70, 71, 75, 100, 106, 108, 121, 133, 148, 155, 159, 166, 271, 272, 278, 281]}, "(ζ, ζ, 0)": {"ζ = 0": [0, 0, 0, 67, 67, 80, 80, 97, 97, 98, 107, 116, 160, 200, 250, 250, 258, 258], "ζ = 1/6*": [57, 60, 72, 73, 75, 85, 110, 114, 114, 122, 130, 138, 161, 182, 267, 268, 278, 284], "ζ = 1/4": [68, 72, 74, 75, 78, 92, 120, 122, 124, 129, 149, 152, 154, 161, 263, 263, 287, 290], "ζ = 1/3*": [66, 73, 80, 80, 86, 86, 125, 129, 129, 129, 150, 150, 155, 155, 258, 258, 291, 293], "ζ = 1/2": [62, 70, 70, 71, 75, 100, 106, 108, 121, 133, 148, 155, 159, 166, 271, 272, 278, 281]}, "(0, 0, ζ)": {"ζ = 0": [0, 0, 0, 67, 67, 80, 80, 97, 97, 98, 107, 116, 160, 200, 250, 250, 258, 258], "ζ = 1/8*": [11, 11, 18, 64, 64, 82, 82, 93, 97, 97, 111, 117, 163, 200, 250, 250, 258, 258], "ζ = 1/4*": [22, 22, 35, 58, 58, 84, 85, 85, 96, 96, 116, 119, 169, 197, 251, 251, 257, 257], "ζ = 3/8*": [32, 32, 50, 50, 50, 74, 89, 89, 94, 94, 119, 120, 178, 193, 253, 253, 256, 256], "ζ = 1/2": [41, 41, 41, 41, 62, 62, 92, 92, 92, 92, 121, 121, 186, 186, 254, 254, 254, 254]}}, "density_of_states": {"bin_width_cm-1": 20, "percent_of_modes": [0, 1, 4, 20, 10, 13, 11, 12, 5, 2, 0, 0, 2, 13, 7]}, "mean_frequency_cm-1": 144, "mean_frequency_by_element_cm-1": {"Ba": 79, "Zn": 132, "Si": 222}, "debye_temperature_of_the_mean_frequency_K": 276, "widest_gap_cm-1": 50, "branch_groups": [{"branches": 14, "range_cm-1": [0, 200], "kinetic_energy_percent": {"Ba": 43, "Zn": 40, "Si": 18}}, {"branches": 4, "range_cm-1": [250, 293], "kinetic_energy_percent": {"Si": 89, "Zn": 11}}], "zero_point_energy_meV_per_atom": 26.8, "vibrational_free_energy_meV_per_atom": {"50 K": 26, "100 K": 21, "200 K": -2, "298 K": -37, "600 K": -185, "1000 K": -442}, "vibrational_entropy_J_per_K_mol_atoms": {"50 K": 5.2, "100 K": 14.8, "200 K": 28.9, "298 K": 38.1, "600 K": 55.1, "1000 K": 67.7}, "isochoric_heat_capacity_J_per_K_mol_atoms": {"50 K": 9.8, "100 K": 17.5, "200 K": 22.4, "298 K": 23.7, "600 K": 24.6, "1000 K": 24.8}, "isochoric_specific_heat_at_298_K_J_per_g_K": 0.308, "mean_on_site_force_constant_N_per_m": {"Ba": 55, "Zn": 75, "Si": 88}, "rms_displacement_along_one_axis_at_298_K_Å": {"Ba": 0.104, "Zn": 0.098, "Si": 0.098}, "rms_displacement_along_one_axis_at_0_K_Å": {"Ba": 0.041, "Zn": 0.047, "Si": 0.056}, "rms_displacement_by_axis_at_298_K_Å": {"Ba": {"c": 0.106, "perpendicular to c": 0.103}, "Zn": {"c": 0.104, "perpendicular to c": 0.095}, "Si": {"c": 0.118, "perpendicular to c": 0.086}}}, "structure": {"cell": {"a": 4.351, "c": 9.844}, "sites": [["Ba", "2a", 0, 0, 0], ["Zn", "2c", "1/3", "2/3", 0.25], ["Si", "2d", "1/3", "2/3", 0.75]], "relaxed_in": "r²SCAN", "starting_structure": "a measured one from the Crystallography Open Database"}, "ground_state": {"method": "r²SCAN", "program": "dft", "energy_above_hull_meV_per_atom": 0, "magnetic_order": "none"}, "notes_on_the_results": {"notes": ["The zone's boundary is listed only where a wave doubles the cell. The softest mode there has 64% of its kinetic energy on Ba and 26% on Zn, and moves the atoms mostly perpendicular to c."]}, "run_times": {"this_property": ["r²SCAN single point (6 atoms, 864 k-points): 19 s on 4 vCPUs (Intel Xeon).", "r²SCAN single point, 27 runs: from 21 s (6 atoms, 864 k-points) to 4.0 min (24 atoms, 216 k-points) on 16 vCPUs (Intel Xeon), summing to 40 min.", "phonopy, phonon spectrum and thermal properties from given force constants (6 atoms): 2 s on 4 vCPUs (AMD EPYC).", "phonopy, phonon density of states from given force constants (6 atoms): 2 s on 4 vCPUs (AMD EPYC).", "phonopy, phonon dispersion from given force constants (6 atoms): 2 s on 4 vCPUs (AMD EPYC).", "Together these used 11 vCPU-hours."]}}